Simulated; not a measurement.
{"material": "Re(0001) on LaGaO₃(010) (orthorhombic perovskite structure)", "family": "metal films on oxides and halides", "design": {"metal": "Re(0001)", "substrate": "LaGaO3(010)"}, "interface": "Re(0001) on LaGaO₃(010) (orthorhombic perovskite structure)", "metal_structure": "hcp", "model": "A clean film on a clean face, at 0 K. It is strained to a common cell with at least six of its atoms to a layer, and never to a smaller one or a multiple of that, even where the two lattices match, so it usually meets the face at many different sites. The work of adhesion is the work to part them, or twice the metal's surface energy if that is less. The contact angle follows from it by the Young–Dupré equation.", "method": "r²SCAN+rVV10 with PAW at 450 eV, in the DFT code. The learned potential PET-MAD searched for the face's reconstruction and the film's placing, and DFT relaxed the lowest that it found, with the ceramic's lower half held and the film's outer layers rigid. There is no dipole correction. The ceramic's surface energy is that of the lowest reconstruction that PET-MAD found in short searches of the face's smallest cell and of larger ones, by r²SCAN+rVV10, with its own PAW datasets and a smooth cutoff centred on 540 eV. It was relaxed on the slab's top, and the underside's share was taken off, so that the value is for a slab with it on both faces. A longer search might lower it. Each material's crystal, the ceramic's surface energy, the metal's and an insulator's band edges were calculated once beforehand, and aren't among this design's timed runs. The crystals and edges are from the DFT code, and a surface energy whose method isn't given above is from the DFT code.", "check_against_measurements": {"summary": "The work of adhesion was compared with published wetting, mostly read at second hand (Harding 1970, Ogino 1973, Li 1992, Gladkikh 2015, and others). Nearly all is of liquid drops, whose works were divided by 0.78, the median ratio of the liquids' measured tensions to the calculated surface energies. On 46 pairs, changes were 0.73 J/m² off, against 0.84 for predicting none, but changes of substrate alone were no better than predicting none, and Fe, Co and Ni on silica came out about 1 J/m² too low. So the least change is supported only for a change of metal. A single contact angle, fitted to all pairs, does better, at 0.60. Pairs that reacted in the laboratory were left out, though some are allowed here, such as Ti on MgO. The angle was not scored, and the height and the barrier are unchecked. Three pairs that were found later, on Y₂O₃ and BaTiO₃, were missed by 0.4 to 0.6 J/m², and leave those figures nearly as they are. Only 16 of the listed crystals were compared, so the rest are unchecked, as are films of Sb, Bi and compounds.", "properties": {"work of adhesion": {"bar": "missed, with an error in a change of 0.73 J/m² where at most 0.45 was allowed, and 73% of signs right where 80% were needed", "least_change_taken_as_resolved": "0.8 J/m²"}}, "failed": {"a work of adhesion's change between two substrates": "an error in a change of 0.68 J/m², against a bar of 0.45 and 0.60 for predicting no change"}}, "warnings": ["This face is polar, so half of its outermost plane was moved to the slab's other side. A real one may be compensated otherwise."], "caution": "Some of these results are doubtful; see the notes after them.", "work_of_adhesion_J_per_m2": null, "work_to_part_J_per_m2": null, "work_to_part_before_sides_relax_J_per_m2": null, "work_to_part_by_PET_MAD_J_per_m2": null, "given_back_as_sides_relax_J_per_m2": null, "contact_angle_degrees": null, "metal_surface_energy_J_per_m2": 3.21, "ceramic_surface_energy_mean_of_both_faces_J_per_m2": 1.6, "first_layer_above_highest_ceramic_atom_angstrom": 1.44, "first_layer_to_nearest_ceramic_atom": {"Re–Ga": {"least_angstrom": 2.4, "mean_angstrom": 2.98, "film_atoms": 14, "film_atoms_near_the_least": 5, "near_means_within_angstrom": 0.35}, "Re–O": {"least_angstrom": 1.81, "mean_angstrom": 2.67, "film_atoms": 14, "film_atoms_near_the_least": 6, "near_means_within_angstrom": 0.35}, "Re–La": {"least_angstrom": 3.72, "mean_angstrom": 4.17, "film_atoms": 14, "film_atoms_near_the_least": 4, "near_means_within_angstrom": 0.35}}, "in_the_top_angstrom_of_a_cell_of_the_bare_face": "2 O and 1 Ga, for the reconstruction under the film", "area_angstrom2": 90.6, "film_principal_strains": [0.0349, -0.0474], "angle_as_laid_between_film_shortest_in_plane_bond_and_face_shortest_repeat_degrees": 0.0, "k_mesh": [5, 2, 1], "electron_barrier_with_HSE06_edges_eV": null, "ceramic_HSE06_gap_on_its_mesh_eV": 5.53, "barrier_range_over_the_middle_atoms_eV": null, "barrier_definition": "The bulk's HSE06 conduction edge, lined up on the electrostatic potential at the slab's middle atoms, less the slab's r²SCAN+rVV10 Fermi level. The range is the span of those atoms' line-ups. That span is between single sites of a thin, relaxed slab, and isn't the mean's error. In 173 test designs the innermost atoms alone moved the mean by at most about 0.25 eV.", "bulk_HSE06_and_r2SCAN_edges_seconds_on_16_CPUs": 175, "crystals": ["LaGaO₃ is indexed in Pnma, with a = 5.481 Å, b = 7.755 Å, c = 5.508 Å, as DFT relaxed it. It started from the Crystallography Open Database's entry 1526869, which PET-MAD relaxed first."], "structure_relaxed_by_PET_MAD": {"cell_angstrom": [[0.0, 5.481, 0.0], [-16.523, 0.0, 0.0], [0.0, 0.0, 35.444]], "elements": ["Ga", "Ga", "Ga", "O", "O", "O", "O", "O", "O", "La", "La", "La", "La", "La", "La", "O", "O", "O", "O", "O", "O", "O", "O", "O", "O", "O", "O", "Ga", "Ga", "Ga", "Ga", "Ga", "Ga", "O", "O", "O", "O", "O", "O", "La", "La", "La", "La", "La", "La", "O", "O", "O", "O", "O", "O", "O", "O", "O", "O", "O", "O", "Ga", "Ga", "Ga", "Ga", "Ga", "Ga", "O", "O", "O", "O", "O", "O", "La", "La", "La", "La", "La", "La", "O", "O", "O", "O", "O", "O", "O", "O", "O", "O", "O", "O", "Ga", "Ga", "Ga", "Ga", "Ga", "Ga", "O", "O", "O", "O", "O", "O", "La", "La", "La", "La", "La", "La", "O", "O", "O", "O", "O", "O", "O", "O", "O", "O", "O", "O", "Ga", "Ga", "Ga", "Re", "Re", "Re", "Re", "Re", "Re", "Re", "Re", "Re", "Re", "Re", "Re", "Re", "Re", "Re", "Re", "Re", "Re", "Re", "Re", "Re", "Re", "Re", "Re", "Re", "Re", "Re", "Re", "Re", "Re", "Re", "Re", "Re", "Re", "Re", "Re", "Re", "Re", "Re", "Re", "Re", "Re", "Re", "Re", "Re", "Re", "Re", "Re", "Re", "Re", "Re", "Re", "Re", "Re", "Re", "Re"], "positions_angstrom": [[-3.056, 3.01, 5.793], [-8.564, 3.01, 5.793], [-14.071, 3.01, 5.793], [-4.305, 1.822, 6.017], [-9.812, 1.822, 6.017], [-15.32, 1.822, 6.017], [-2.626, 4.64, 5.5], [-8.134, 4.64, 5.5], [-13.642, 4.64, 5.5], [-2.765, 0.199, 7.557], [-8.273, 0.199, 7.557], [-13.78, 0.199, 7.557], [-5.513, 2.88, 7.788], [-11.02, 2.88, 7.788], [-0.005, 2.88, 7.788], [-0.364, 5.332, 7.71], [-5.872, 5.332, 7.71], [-11.379, 5.332, 7.71], [-2.316, 2.702, 7.572], [-7.824, 2.702, 7.572], [-13.332, 2.702, 7.572], [-3.9, 4.293, 9.303], [-9.407, 4.293, 9.303], [-14.915, 4.293, 9.303], [-4.266, 1.566, 9.35], [-9.774, 1.566, 9.35], [-15.282, 1.566, 9.35], [-2.745, 2.762, 9.644], [-8.252, 2.762, 9.644], [-13.76, 2.762, 9.644], [-16.518, 0.006, 9.578], [-5.502, 0.006, 9.578], [-11.01, 0.006, 9.578], [-1.515, 1.257, 9.857], [-7.022, 1.257, 9.857], [-12.53, 1.257, 9.857], [-1.212, 3.942, 9.954], [-6.719, 3.942, 9.954], [-12.227, 3.942, 9.954], [-2.72, 5.378, 11.526], [-8.227, 5.378, 11.526], [-13.735, 5.378, 11.526], [-0.019, 2.624, 11.596], [-5.526, 2.624, 11.596], [-11.034, 2.624, 11.596], [-5.131, 0.049, 11.536], [-10.639, 0.049, 11.536], [-16.146, 0.049, 11.536], [-3.13, 2.786, 11.57], [-8.638, 2.786, 11.57], [-14.145, 2.786, 11.57], [-1.256, 3.988, 13.217], [-6.764, 3.988, 13.217], [-12.271, 3.988, 13.217], [-1.498, 1.247, 13.217], [-7.005, 1.247, 13.217], [-12.513, 1.247, 13.217], [0.0, 0.0, 13.499], [-5.508, 0.0, 13.499], [-11.015, 0.0, 13.499], [-2.754, 2.74, 13.499], [-8.261, 2.74, 13.499], [-13.769, 2.74, 13.499], [-4.25, 1.483, 13.805], [-9.747, 1.482, 13.792], [-15.27, 1.479, 13.798], [-4.013, 4.222, 13.8], [-9.524, 4.219, 13.786], [-15.044, 4.221, 13.789], [-2.815, 0.115, 15.472], [-8.275, 0.115, 15.409], [-13.816, 0.112, 15.444], [-5.445, 2.856, 15.483], [-10.988, 2.852, 15.436], [-16.504, 2.853, 15.435], [-0.412, 5.427, 15.461], [-5.859, 5.427, 15.479], [-11.427, 5.439, 15.417], [-2.395, 2.66, 15.518], [-7.838, 2.676, 15.486], [-13.416, 2.686, 15.46], [-3.95, 4.275, 17.141], [-9.486, 4.268, 16.989], [-15.025, 4.257, 17.081], [-4.321, 1.522, 17.192], [-9.774, 1.482, 17.036], [-15.335, 1.513, 17.102], [-2.768, 2.692, 17.509], [-8.294, 2.719, 17.422], [-13.781, 2.739, 17.402], [-16.517, 5.457, 17.371], [-5.478, 5.45, 17.42], [-10.991, 5.477, 17.311], [-1.532, 1.138, 17.824], [-6.985, 1.193, 17.814], [-12.534, 1.206, 17.693], [-1.162, 3.909, 17.782], [-6.664, 3.932, 17.788], [-12.222, 3.97, 17.664], [-2.532, 5.139, 19.54], [-8.238, 5.251, 19.369], [-13.509, 5.282, 19.445], [0.122, 2.548, 19.322], [-5.54, 2.529, 19.428], [-11.109, 2.603, 19.37], [-4.957, 0.019, 19.521], [-10.642, 0.017, 19.299], [-16.031, 0.093, 19.42], [-3.178, 2.857, 19.395], [-8.835, 2.904, 19.239], [-14.136, 2.868, 19.299], [-17.304, 3.827, 21.106], [-6.971, 4.223, 21.076], [-12.132, 4.005, 21.089], [-2.02, 0.831, 21.81], [-7.287, 1.505, 20.924], [-12.265, 1.261, 21.098], [0.571, 5.179, 21.25], [-5.311, 5.077, 21.303], [-10.866, 5.42, 21.197], [-19.329, 7.623, 23.274], [-19.323, 4.973, 23.236], [-16.986, 6.477, 23.223], [-14.613, 7.978, 23.382], [-16.969, 3.655, 23.186], [-14.573, 5.25, 23.306], [-12.219, 6.819, 23.158], [-9.772, 8.313, 23.372], [-12.217, 4.013, 23.164], [-9.711, 5.589, 23.325], [-7.453, 7.171, 22.689], [-7.47, 4.4, 23.132], [-21.724, 6.233, 23.442], [-21.534, 3.376, 23.357], [-20.052, 6.257, 25.456], [-20.077, 3.522, 25.549], [-17.716, 5.037, 25.364], [-15.356, 6.594, 25.496], [-17.711, 7.805, 25.386], [-15.368, 3.869, 25.467], [-12.957, 5.433, 25.382], [-10.651, 6.958, 25.43], [-12.962, 8.172, 25.395], [-10.65, 4.228, 25.446], [-8.233, 5.866, 25.518], [-8.241, 8.583, 25.401], [-22.463, 4.681, 25.44], [-22.469, 7.457, 25.554], [-19.276, 7.634, 27.719], [-19.276, 4.894, 27.719], [-16.916, 6.46, 27.719], [-14.555, 8.026, 27.719], [-16.916, 3.72, 27.719], [-14.555, 5.286, 27.719], [-12.195, 6.852, 27.719], [-9.835, 8.418, 27.719], [-12.195, 4.111, 27.719], [-9.835, 5.677, 27.719], [-7.474, 7.243, 27.719], [-7.474, 4.502, 27.719], [-21.636, 6.068, 27.719], [-21.636, 3.328, 27.719], [-20.063, 6.199, 29.944], [-20.063, 3.458, 29.944], [-17.702, 5.024, 29.944], [-15.342, 6.59, 29.944], [-17.702, 7.765, 29.944], [-15.342, 3.85, 29.944], [-12.982, 5.416, 29.944], [-10.621, 6.982, 29.944], [-12.982, 8.157, 29.944], [-10.621, 4.242, 29.944], [-8.261, 5.808, 29.944], [-8.261, 8.548, 29.944], [-22.423, 4.633, 29.944], [-22.423, 7.374, 29.944]]}, "structure_relaxed_by_DFT": {"cell_angstrom": [[0.0, 5.481, 0.0], [-16.523, 0.0, 0.0], [0.0, 0.0, 35.444]], "elements": ["Ga", "Ga", "Ga", "O", "O", "O", "O", "O", "O", "La", "La", "La", "La", "La", "La", "O", "O", "O", "O", "O", "O", "O", "O", "O", "O", "O", "O", "Ga", "Ga", "Ga", "Ga", "Ga", "Ga", "O", "O", "O", "O", "O", "O", "La", "La", "La", "La", "La", "La", "O", "O", "O", "O", "O", "O", "O", "O", "O", "O", "O", "O", "Ga", "Ga", "Ga", "Ga", "Ga", "Ga", "O", "O", "O", "O", "O", "O", "La", "La", "La", "La", "La", "La", "O", "O", "O", "O", "O", "O", "O", "O", "O", "O", "O", "O", "Ga", "Ga", "Ga", "Ga", "Ga", "Ga", "O", "O", "O", "O", "O", "O", "La", "La", "La", "La", "La", "La", "O", "O", "O", "O", "O", "O", "O", "O", "O", "O", "O", "O", "Ga", "Ga", "Ga", "Re", "Re", "Re", "Re", "Re", "Re", "Re", "Re", "Re", "Re", "Re", "Re", "Re", "Re", "Re", "Re", "Re", "Re", "Re", "Re", "Re", "Re", "Re", "Re", "Re", "Re", "Re", "Re", "Re", "Re", "Re", "Re", "Re", "Re", "Re", "Re", "Re", "Re", "Re", "Re", "Re", "Re", "Re", "Re", "Re", "Re", "Re", "Re", "Re", "Re", "Re", "Re", "Re", "Re", "Re", "Re"], "positions_angstrom": [[-3.056, 3.01, 5.793], [-8.564, 3.01, 5.793], [-14.071, 3.01, 5.793], [-4.305, 1.822, 6.017], [-9.812, 1.822, 6.017], [-15.32, 1.822, 6.017], [-2.626, 4.64, 5.5], [-8.134, 4.64, 5.5], [-13.642, 4.64, 5.5], [-2.765, 0.199, 7.557], [-8.273, 0.199, 7.557], [-13.78, 0.199, 7.557], [-5.513, 2.88, 7.788], [-11.02, 2.88, 7.788], [-0.005, 2.88, 7.788], [-0.364, 5.332, 7.71], [-5.872, 5.332, 7.71], [-11.379, 5.332, 7.71], [-2.316, 2.702, 7.572], [-7.824, 2.702, 7.572], [-13.332, 2.702, 7.572], [-3.9, 4.293, 9.303], [-9.407, 4.293, 9.303], [-14.915, 4.293, 9.303], [-4.266, 1.566, 9.35], [-9.774, 1.566, 9.35], [-15.282, 1.566, 9.35], [-2.745, 2.762, 9.644], [-8.252, 2.762, 9.644], [-13.76, 2.762, 9.644], [-16.518, 0.006, 9.578], [-5.502, 0.006, 9.578], [-11.01, 0.006, 9.578], [-1.515, 1.257, 9.857], [-7.022, 1.257, 9.857], [-12.53, 1.257, 9.857], [-1.212, 3.942, 9.954], [-6.719, 3.942, 9.954], [-12.227, 3.942, 9.954], [-2.72, 5.378, 11.526], [-8.227, 5.378, 11.526], [-13.735, 5.378, 11.526], [-0.019, 2.624, 11.596], [-5.526, 2.624, 11.596], [-11.034, 2.624, 11.596], [-5.131, 0.049, 11.536], [-10.639, 0.049, 11.536], [-16.146, 0.049, 11.536], [-3.13, 2.786, 11.57], [-8.638, 2.786, 11.57], [-14.145, 2.786, 11.57], [-1.256, 3.988, 13.217], [-6.764, 3.988, 13.217], [-12.271, 3.988, 13.217], [-1.498, 1.247, 13.217], [-7.005, 1.247, 13.217], [-12.513, 1.247, 13.217], [0.0, 0.0, 13.499], [-5.508, 0.0, 13.499], [-11.015, 0.0, 13.499], [-2.754, 2.74, 13.499], [-8.261, 2.74, 13.499], [-13.769, 2.74, 13.499], [-4.249, 1.49, 13.785], [-9.754, 1.486, 13.776], [-15.271, 1.486, 13.783], [-4.01, 4.228, 13.782], [-9.523, 4.224, 13.771], [-15.039, 4.228, 13.777], [-2.803, 0.108, 15.454], [-8.274, 0.104, 15.406], [-13.808, 0.108, 15.439], [-5.47, 2.853, 15.447], [-10.995, 2.846, 15.424], [-16.503, 2.851, 15.423], [-0.413, 5.434, 15.445], [-5.871, 5.436, 15.446], [-11.427, 5.441, 15.411], [-2.376, 2.67, 15.49], [-7.856, 2.677, 15.459], [-13.41, 2.689, 15.45], [-3.975, 4.26, 17.088], [-9.496, 4.256, 16.979], [-15.03, 4.256, 17.059], [-4.31, 1.526, 17.118], [-9.781, 1.478, 17.018], [-15.323, 1.507, 17.076], [-2.765, 2.698, 17.461], [-8.306, 2.705, 17.397], [-13.783, 2.742, 17.391], [-16.514, 5.462, 17.357], [-5.474, 5.467, 17.382], [-10.993, 5.471, 17.308], [-1.537, 1.141, 17.79], [-7.004, 1.19, 17.746], [-12.529, 1.208, 17.679], [-1.175, 3.918, 17.74], [-6.697, 3.946, 17.706], [-12.233, 3.97, 17.646], [-2.532, 5.149, 19.508], [-8.23, 5.224, 19.323], [-13.534, 5.31, 19.418], [0.11, 2.559, 19.28], [-5.527, 2.602, 19.308], [-11.1, 2.609, 19.341], [-4.962, 0.023, 19.397], [-10.597, -0.001, 19.272], [-16.045, 0.106, 19.4], [-3.185, 2.868, 19.345], [-8.81, 2.876, 19.23], [-14.159, 2.859, 19.275], [-17.343, 3.837, 21.052], [-6.81, 4.07, 21.004], [-12.126, 4.001, 21.043], [-2.014, 0.828, 21.768], [-7.151, 1.382, 20.845], [-12.276, 1.26, 21.037], [0.534, 5.15, 21.235], [-5.45, 5.328, 21.187], [-10.892, 5.44, 21.158], [-19.327, 7.631, 23.189], [-19.306, 4.966, 23.215], [-16.998, 6.481, 23.237], [-14.593, 7.984, 23.346], [-16.96, 3.667, 23.208], [-14.55, 5.264, 23.266], [-12.18, 6.828, 23.178], [-9.769, 8.352, 23.349], [-12.216, 4.011, 23.12], [-9.63, 5.628, 23.234], [-7.403, 7.195, 22.61], [-7.459, 4.366, 23.154], [-21.71, 6.137, 23.434], [-21.545, 3.387, 23.41], [-20.046, 6.285, 25.4], [-20.041, 3.537, 25.453], [-17.694, 5.053, 25.342], [-15.334, 6.605, 25.408], [-17.702, 7.818, 25.365], [-15.333, 3.89, 25.387], [-12.951, 5.437, 25.359], [-10.627, 6.986, 25.396], [-12.958, 8.177, 25.363], [-10.63, 4.272, 25.359], [-8.227, 5.881, 25.428], [-8.244, 8.582, 25.373], [-22.428, 4.752, 25.471], [-22.453, 7.499, 25.463], [-19.264, 7.634, 27.684], [-19.264, 4.893, 27.684], [-16.904, 6.459, 27.684], [-14.544, 8.025, 27.684], [-16.904, 3.719, 27.684], [-14.544, 5.285, 27.684], [-12.183, 6.851, 27.684], [-9.823, 8.417, 27.684], [-12.183, 4.11, 27.684], [-9.823, 5.676, 27.684], [-7.462, 7.242, 27.684], [-7.462, 4.502, 27.684], [-21.625, 6.068, 27.684], [-21.625, 3.327, 27.684], [-20.051, 6.198, 29.91], [-20.051, 3.458, 29.91], [-17.691, 5.024, 29.91], [-15.33, 6.59, 29.91], [-17.691, 7.764, 29.91], [-15.33, 3.849, 29.91], [-12.97, 5.415, 29.91], [-10.61, 6.981, 29.91], [-12.97, 8.156, 29.91], [-10.61, 4.241, 29.91], [-8.249, 5.807, 29.91], [-8.249, 8.547, 29.91], [-22.412, 4.632, 29.91], [-22.412, 7.373, 29.91]]}, "notes_on_the_results": {"warnings": ["This interface has reacted: the film has pulled 2 O out of place, breaking each one's shortest bond to the ceramic.", "The ceramic's top, from which the height is taken, is at its highest O, and 0.27 Å above the bare face's. Of the atoms in its outer 1 Å, 1 of 6 O has risen by 0.79 Å and 4 of 6 O have sunk by 0.14 to 0.50 Å. The rest have kept their heights within 0.1 Å.", "The film wasn't laid on the reconstruction whose surface energy is given, but on a costlier one. On the lower one its height, its structure and any barrier could differ a good deal."], "why_null": "Values of work_of_adhesion_J_per_m2, work_to_part_J_per_m2, work_to_part_before_sides_relax_J_per_m2, work_to_part_by_PET_MAD_J_per_m2, given_back_as_sides_relax_J_per_m2, contact_angle_degrees, electron_barrier_with_HSE06_edges_eV and barrier_range_over_the_middle_atoms_eV that aren't known to be sound are left out."}, "run_times": ["search of a film's placings with PET-MAD (176 atoms): 289 s on 16 vCPUs (AMD EPYC).", "r²SCAN+rVV10 relaxation of a slab, 6 runs (56 to 176 atoms): 53 to 2,800 s each on 16 vCPUs (AMD EPYC, Intel Xeon).", "r²SCAN+rVV10 levels of a slab (176 atoms): 326 s on 16 vCPUs (Intel Xeon)."]}